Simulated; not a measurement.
{"formula": "Hf2ZrAuN", "space_group": "P4/mmm", "property": "orbital make-up of the electronic states", "method": {"name": "r²SCAN, with Löwdin's projections of the states", "program": "our DFT code", "known_error": "In our tests on 61 crystals, our DFT code and VASP agreed within 0.05 eV on a centre and 1 point on a share nine times in ten, but another choice of orbitals often changes a share by 10 to 60% of itself, and typically moves a centre by 0.1 eV, or by 0.3 for an early metal's d and 0.7 for a metal's p."}, "notes": ["Our DFT code projects the states on free atoms' orbitals, made orthogonal by Löwdin's method, and our own script averages over energy, so counts and shares are approximate.", "A shell's centre is the mean energy of the middle 80% of its filled states, over all its element's atoms, and its marks are the means around their 10% and 90% points. Its count includes its share of the bonds, so a formally empty shell has one too.", "What a shell has below the lowest energy that is counted, as in the 2s bands of N, O and F, is left out, so its count can be short.", "Energies are from the Fermi level, and states are counted down to −12 eV. A shell may have gaps between its marks, so its centre is a mean and needn't be a level. Weight in a distant band can pull a mark far out, and the centre too.", "Densities of states are of both spins, and are converged to about 5%, except beside narrow peaks and in dips. Those at the Fermi level are averaged over about 0.1 eV, so beside a steep edge they take in its tail.", "The rest of the states lies in shells that aren't named, such as most elements' outer s, or in no orbital, as between the atoms. Most metals' empty p shells aren't projected on, so their neighbours' counts and shares take in part of that weight.", "These states are calculated without spin–orbit coupling, which would split Au 5d and Hf 5d."], "values": {"filled_shells": {"Hf 5d": {"electrons_per_atom": 2.9, "centre_eV": -2.76, "lower_mark_eV": -6.2, "upper_mark_eV": -0.5}, "Zr 4d": {"electrons_per_atom": 2.9, "centre_eV": -2.63, "lower_mark_eV": -6.2, "upper_mark_eV": -0.5}, "Au 5d": {"electrons_per_atom": 9.5, "centre_eV": -5.19, "lower_mark_eV": -5.7, "upper_mark_eV": -4.2}, "N 2p": {"electrons_per_atom": 4.1, "centre_eV": -5.68, "lower_mark_eV": -7.3, "upper_mark_eV": -4.1}}, "states_at_the_fermi_level_per_eV_per_atom": 0.5, "mean_states_per_eV_per_atom_in_ranges_from_the_fermi_level": {"−1.5 to 0 eV": 0.56, "−0.3 to 0 eV": 0.45, "0 to 0.3 eV": 0.68, "0 to 1.5 eV": 0.77}, "shares_at_the_fermi_level_percent": {"Hf 5d": 57, "Zr 4d": 31, "Au 5d": 6, "N 2p": 2, "the rest": 3}, "states_at_the_fermi_level_per_eV_per_atom_of_its_element": {"Hf 5d": 0.72, "Zr 4d": 0.78, "Au 5d": 0.16, "N 2p": 0.052}}, "structure": {"cell": {"a": 4.388, "c": 4.442}, "sites": [["Hf", "2e", 0, 0.5, 0.5], ["Zr", "1a", 0, 0, 0], ["Au", "1c", 0.5, 0.5, 0], ["N", "1b", 0, 0, 0.5]], "relaxed_in": "r²SCAN", "starting_structure": "a calculated one from the Alexandria database"}, "ground_state": {"method": "r²SCAN", "program": "our DFT code", "energy_above_hull_meV_per_atom": 103, "magnetic_order": "none"}, "notes_on_the_results": {"notes": ["Within 1.5 eV of the Fermi level the density of states, per eV and atom and averaged over about 0.1 eV, is highest (1.08) at the lower end of that range. Within 1.5 eV of the Fermi level it is lowest (0.27) at −0.60 eV."]}, "run_times": {"this_property": ["Our DFT code, r²SCAN single point with density of states (5 atoms, 8×8×8 k-mesh, 15×15×15 k-mesh for the density of states): 30 s on 4 vCPUs (AMD EPYC)."]}}